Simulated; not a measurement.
{"formula": "La2RhCu4Ga3", "space_group": "P-4m2", "property": "plasma frequency and Fermi velocity", "method": {"name": "r²SCAN", "program": "The DFT code and BoltzTraP2 26.3.1", "known_error": "In our tests on 28 metals, its plasma frequencies missed the measured ones by 13% in the median and were mostly too high, most of all in the magnets Fe and FeSn, at 1.7 and 2.6 times the measured."}, "notes": ["BoltzTraP2 interpolated the bands from 720 irreducible k-points. The sums over the Fermi surface are at 300 K, without spin–orbit coupling. The plasma frequency is Drude's, unscreened. All electrons are taken to have one mean free path λ, which isn't calculated. Correlations that make electrons heavier are left out."], "values": {"plasma_frequency_eV": 4.47, "rms_fermi_velocity_1e5_m_per_s": 4.88, "resistivity_times_mean_free_path_1e-16_ohm_m2": 12.8, "lowest_plasma_frequency_eV": 3.09, "highest_plasma_frequency_eV": 5.03, "resistivity_times_mean_free_path_along_best_axis_1e-16_ohm_m2": 10.3, "resistivity_times_mean_free_path_along_worst_axis_1e-16_ohm_m2": 25.4}, "structure": {"cell": {"a": 4.192, "c": 10.27}, "sites": [["La", "2g", 0, 0.5, 0.244], ["Rh", "1a", 0, 0, 0], ["Cu", "1c", 0.5, 0.5, 0.5], ["Cu", "1d", 0, 0, 0.5], ["Cu", "2g", 0, 0.5, 0.863], ["Ga", "1b", 0.5, 0.5, 0], ["Ga", "2g", 0, 0.5, 0.6222]], "relaxed_in": "r²SCAN", "starting_structure": "a calculated one from the Alexandria database"}, "ground_state": {"method": "r²SCAN", "program": "dft", "energy_above_hull_meV_per_atom": 101, "magnetic_order": "none"}, "notes_on_the_results": {"notes": ["The plasma frequency is 5.03 eV in the ab plane and 3.09 along c, with a root mean square of 4.47. On their own k-mesh, these sums have 0.58 states per eV and atom at the Fermi level.", "The resistivity times λ is 10.3 × 10⁻¹⁶ Ω m² in the ab plane and 25.4 along c, with a harmonic mean of 12.8."]}, "run_times": {"this_property": ["r²SCAN single point with band energies (10 atoms, 256 k-points, bands at 50 k-points): 32 s on 4 vCPUs (AMD EPYC).", "r²SCAN single point with band energies, 6 runs (10 atoms, 256 k-points): from 12 s (bands at 126 k-points) to 28 s (bands at 720 k-points) on 16 vCPUs (AMD EPYC), summing to 2.2 min.", "BoltzTraP2, band interpolation and Boltzmann transport, 4 runs (10 atoms, 7 bands): from 5 s (50 irreducible k-points) to 8 s (720 irreducible k-points) on 4 vCPUs (AMD EPYC), summing to 23 s.", "Together these used 38 vCPU-minutes."]}}